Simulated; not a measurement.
{"formula": "K3Ce3US8", "space_group": "R-3m", "property": "orbital make-up of the electronic states", "method": {"name": "r²SCAN+rVV10, with Löwdin's projections of the states", "program": "our DFT code", "known_error": "In our tests on 61 crystals, our DFT code and VASP agreed within 0.05 eV on a centre and 1 point on a share nine times in ten, but another choice of orbitals often changes a share by 10 to 60% of itself, and typically moves a centre by 0.1 eV, or by 0.3 for an early metal's d and 0.7 for a metal's p."}, "notes": ["Our DFT code projects the states on free atoms' orbitals, made orthogonal by Löwdin's method, and our own script averages over energy, so counts and shares are approximate.", "A shell's centre is the mean energy of the middle 80% of its filled states, over all its element's atoms, and its marks are the means around their 10% and 90% points. Its count includes its share of the bonds, so a formally empty shell has one too.", "Energies are from the valence-band top, and states are counted down to −12 eV, or −17 for K 3p, Ce 5d, U 6d and S 3p. A shell may have gaps between its marks, so its centre is a mean and needn't be a level. Weight in a distant band can pull a mark far out, and the centre too.", "In reality the 5f states of U are much changed by spin–orbit coupling and by correlation, which are left out, so their figures are only a rough guide.", "The shares of the highest filled and the lowest empty state are means over any states that are degenerate with them. Those within 0.3 eV can differ, since a flatter band nearby can outweigh that state.", "The rest of the states lies in shells that aren't named, such as most elements' outer s, or in no orbital, as between the atoms. Most metals' empty p shells aren't projected on, so their neighbours' counts and shares take in part of that weight.", "The d shells of Ce and U are wide enough to take in part of the neighbours' states, so their weight in the filled states can be too high.", "These states are calculated without spin–orbit coupling, which would split Ce 4f.", "The remaining notes are on the crystal's structure and ground state.", "r²SCAN leaves the 4f electron of trivalent Ce at the Fermi level, which can make an insulator a metal. A partly filled 4f shell has several states in r²SCAN, and a calculation can end in one that is up to 0.1 eV per atom above the lowest.", "A partly filled 5f shell has several states in r²SCAN, and a calculation can end in one that is up to 0.1 eV per atom above the lowest, with another gap and another ranking of the magnetic orders.", "The ground state's moments on uranium are the spins alone, without the orbital moments that spin–orbit coupling brings. The real moments on uranium, and their order, may be quite different, or they may vanish.", "r²SCAN puts the filled 5f levels of uranium too high and the empty ones too low, so the real gap may be much wider than r²SCAN's.", "r²SCAN+rVV10 can choose the wrong magnetic order, or give one to a crystal that really has none."], "caution": "The crystal's structure or ground state is in some doubt; see the notes after the results.", "structure": {"cell": {"a": 8.364, "c": 21.903}, "sites": [["K", "9d", 0.5, 0, 0.5], ["Ce", "9e", 0.5, 0, 0], ["U", "3a", 0, 0, 0], ["S", "6c", 0, 0, 0.2635], ["S", "18h", 0.1594, 0.8406, 0.0667]], "relaxed_in": "r²SCAN+rVV10", "starting_structure": "a calculated one from the Alexandria database"}, "values": {"filled_shells": {"K 3p": {"electrons_per_atom": 6.0, "centre_eV": -14.42, "lower_mark_eV": -14.5, "upper_mark_eV": -14.2}, "Ce 5d": {"electrons_per_atom": 1.7, "centre_eV": null, "lower_mark_eV": null, "upper_mark_eV": -2.8}, "Ce 4f": {"electrons_per_atom": 1.2, "centre_eV": -0.32, "lower_mark_eV": -2.5, "upper_mark_eV": 0.0}, "U 6d": {"electrons_per_atom": 2.3, "centre_eV": null, "lower_mark_eV": null, "upper_mark_eV": -3.1}, "U 5f": {"electrons_per_atom": 2.8, "centre_eV": -1.24, "lower_mark_eV": -2.9, "upper_mark_eV": -0.6}, "S 3p": {"electrons_per_atom": 4.7, "centre_eV": -3.09, "lower_mark_eV": -4.0, "upper_mark_eV": -2.3}}, "shares_within_0.3_eV_of_the_valence_band_top_percent": {"Ce 4f": 98, "U 5f": 1, "Ce 5d": 1}, "shares_within_0.3_eV_of_the_conduction_band_bottom_percent": {"U 5f": 71, "Ce 4f": 12, "S 3p": 7, "Ce 5d": 6, "the rest": 3}, "shares_of_the_highest_filled_state_percent": {"Ce 4f": 100}, "shares_of_the_lowest_empty_state_percent": {"U 5f": 72, "Ce 4f": 11, "Ce 5d": 10, "S 3p": 5, "the rest": 2}, "other_spins_edge_below_the_valence_band_top_eV": 2.14, "other_spins_edge_above_the_conduction_band_bottom_eV": 0.77, "top_and_bottom_have_opposite_spins": false}, "ground_state": {"method": "r²SCAN+rVV10", "program": "our DFT code", "energy_above_hull_meV_per_atom": 31, "magnetic_order": "ferromagnetic", "kind_of_order_is_decided_in_this_method": false}, "notes_on_the_results": {"notes": ["Part of Ce 5d lies far down, among the s bands, which pull its lower mark down to −12.6 eV, and can pull its centre too, which comes out at −4.38 eV, so neither is given as a value.", "Part of U 6d lies far down, among the s bands, which pull its lower mark down to −12.8 eV, and can pull its centre too, which comes out at −5.09 eV, so neither is given as a value.", "The highest energy at which K 3p holds most of the states is −14.31 eV, and the next band begins 0.90 eV above that.", "The remaining notes are on the crystal's structure and ground state.", "The magnetic order is undecided, since the lowest states are too close to rank with confidence."]}, "run_times": {"this_property": ["Our DFT code, r²SCAN+rVV10 single point with density of states (15 atoms, 96 k-points, 8×8×8 k-mesh for the density of states, spin-polarised): 25 min on 16 vCPUs (Intel Xeon)."]}}